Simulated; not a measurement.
{"film": "amorphous InGaZnO₄ (cooled at 270 K/ps)", "defect": "an oxygen vacancy", "method": "Plane-wave PAW DFT in VASP 6.6.1, with the potentials In_d, Ga_d_GW, Zn, O and H, at 450 eV, in a periodic amorphous cell of about 72 metal atoms, made self-consistent at the one k-point (¼, ¼, ¼). Each run begins with a rough one in PBEsol, which in a charged cell gives a BRMIX warning, as it starts from neutral atoms. Every run is a single point at a structure that r²SCAN relaxed in our DFT code, in a cell that a learned potential had quenched. A defect's structure is a minimum from a search about one site. It needn't be the lowest there, nor its charge the stable one. The cell has one defect for about 100 O, and a uniform background cancels any charge. Its O are matched to the perfect film's by the least movement, which also names any vacant site, and a distance from the defect is from the nearest of that site and its H. r²SCAN and LAK are meta-GGAs, and HSE06 is a screened hybrid. A shift is a core electron's binding energy, as XPS sees it, less its element's mean in the perfect cell. An initial-state shift has no hole, and is that of the depth of r²SCAN's 1s level, for the metals too. A shift with the hole comes from the cost in total energy of taking an electron from one atom's O 1s, In 3d, Ga 2p or Zn 2p shell and out of the cell, while the valence electrons relax, without spin, and the atoms and the other core electrons are held. That cost less the 1s level's depth is set against its mean over eight O, or two atoms of that metal, drawn at random from the perfect cell, and the difference is added to the initial-state shift. A defect's cell is aligned with the perfect one on the levels of the half of the atoms that lie furthest from the defect. The atoms described are any hydroxyl's O, the nearest metal to any H on metal and, where electrons are trapped, the nearby metal or pair of metals whose spheres gain most s electrons in r²SCAN. Beside an H, those must also match the metals that hold the electrons in our DFT code. If that leaves no O or no metal, the most changed one is added, which is that within 4 Å whose 1s level the defect moves most, up or down. In, Ga and Zn count as bonded to O within 2.65, 2.35 and 2.5 Å, and to H within 2.45, 2.2 and 2.25, and H to O within 1.3.", "film's_making": "The film is modelled by 8 cubic, periodic and stoichiometric cells of 168 atoms, with no surface and no hydrogen of their own. A learned potential cooled each from a melt, at 270 K/ps from 1,900 to 700 K, at no pressure. r²SCAN relaxed the cells to zero pressure, though a cube keeps a shear stress of about 1 GPa, and aged them: it put a vacancy (neutral, and +2) or a proton at each O, or a hydride beside each metal atom, relaxed, undid that and relaxed again, and kept any form that was over 0.04 eV lower with no O–O or metal–metal bond. A wider search can still find lower ones. A sputtered or ALD film isn't made so, and its structure may differ.", "known_errors": "An initial-state shift can have the wrong sign beside a defect: in our first 450 or so defects, r²SCAN's hole added 0.4 to 1.0 eV at a hydroxyl, and took 0.3 to 1.0 eV from a metal with trapped electrons, 0.2 ± 0.1 from a hydride's metal and 0.1 ± 0.2 from an O beside a vacancy. Beside a charged defect that was alone, with no free carriers, the shifts would be roughly 0.2 eV higher for each positive charge and lower for each negative one, which can be 100% of them, and that isn't added. The few drawn atoms leave the zero of the shifts with a hole unsure by about 0.04 eV, or 8% of a shift of 0.5 eV. In five defects' cells, a cutoff of 600 eV or four k-points moved r²SCAN's shifts by at most 0.01 eV, or 2% of their mean size. Between gases, such shifts were within about 5% of those of PySCF with all electrons, though each metal had only two or three gases. No larger cell was tried, and no second code has repeated a film.", "lab_check": "Against hydroxyls' measured O 1s shifts in eight crystalline hydroxides and oxyhydroxides, r²SCAN's were 14% (0.16 eV) off on average, mostly too small, which passes our bar of 25%. LAK's and HSE06's were 12% off. In amorphous InGaZnO₄, ZnGa₂O₄ and ZnAl₂O₄, seven separations of O 1s from a metal's line, less the same in that metal's own oxide, were 92% (0.23 eV) off in r²SCAN, which misses that bar, though the sources themselves scatter by 0.1 to 0.3 eV. The shifts of metal–metal bonds in GaSe and InSe had the right sign and were 33% too small, but are too few for a test. No shift at a vacancy or a hydride was checked.", "series": "XPS shifts: oxygen vacancies in amorphous InGaZnO₄ (cooled at 270 K/ps)", "cell": {"name": "cell 3, site 91", "atoms_with_no_defect": "In24 Ga24 Zn24 O96", "side_Å": 13.01, "film's_density_g/cm³": 5.75}, "charge": "0", "metals_about_the_vacant_site_in_the_perfect_film": "Ga2Zn", "atoms_within_4_Å_of_the_defect_or_described_below,_by_their_numbers_in_this_cell,_xyz_in_Å": "the vacant site: 0.00 0.00 0.00; Zn 70: -0.26 -1.44 -0.69; Ga 37: -0.70 -0.37 1.57; Ga 25: 1.72 0.51 0.07; O 83: -2.28 1.06 -0.75; O 140: 0.22 -1.92 2.02; O 78: 2.19 0.93 -1.70; O 72: 2.70 -1.01 0.53; O 159: 0.97 -1.91 -2.05; O 75: -0.55 0.95 2.90; O 103: -0.08 2.98 0.89; Zn 58: -1.45 2.81 -0.51; O 110: -1.56 -2.82 -0.32; O 131: -2.46 -0.76 2.04; In 21: -1.60 1.00 -2.77; O 117: 2.82 1.53 1.12; Zn 57: 1.91 -2.73 0.93; Zn 63: 1.63 -0.39 -3.04; O 133: -0.29 2.66 -2.23; Ga 30: -0.98 2.70 2.46; Zn 66: -0.94 -3.54 1.46", "atoms": [{"line": "O 1s of atom 83", "is": "the most changed O within 4 Å", "neighbours_(and_how_many_O_each_metal_has)": "Ga at 1.86 Å (5 O), Zn at 1.94 Å (4 O), In at 2.13 Å (5 O)", "from_the_defect_Å": 2.62, "in_the_perfect_film": "Ga at 1.84 Å (5 O), Zn at 1.92 Å (4 O), In at 2.10 Å (5 O)", "moved_from_there_Å": 0.22, "initial-state_shift_in_r²SCAN_eV": 0.21, "of_which_the_change_from_the_perfect_film_eV": 0.47, "shift_with_the_hole_eV": {"r²SCAN": 0.05, "LAK": 0.05, "HSE06": 0.07}}, {"line": "Zn 2p of atom 70", "is": "a metal with a share of the trapped electrons", "neighbours": "O at 1.89 and 1.94 Å; nearest metal Ga at 2.54 Å", "from_the_defect_Å": 1.62, "in_the_perfect_film": "O at 1.88, 1.90, 2.00 and 2.47 Å; nearest metal Ga at 3.01 Å", "moved_from_there_Å": 0.42, "s_electrons_gained_in_r²SCAN": 0.05, "initial-state_shift_in_r²SCAN_eV": 1.74, "of_which_the_change_from_the_perfect_film_eV": 0.92, "shift_with_the_hole_eV": {"r²SCAN": 0.93, "LAK": 0.93, "HSE06": 0.94}}, {"line": "Ga 2p of atom 37", "is": "a metal with a share of the trapped electrons", "neighbours": "O at 1.86, 1.87 and 1.88 Å; nearest metal Zn at 2.54 Å", "from_the_defect_Å": 1.76, "in_the_perfect_film": "O at 1.83, 1.84, 1.87 and 1.87 Å; nearest metal Zn at 3.01 Å", "moved_from_there_Å": 0.12, "s_electrons_gained_in_r²SCAN": 0.05, "initial-state_shift_in_r²SCAN_eV": 0.34, "of_which_the_change_from_the_perfect_film_eV": 0.49, "shift_with_the_hole_eV": {"r²SCAN": -0.25, "LAK": -0.26, "HSE06": -0.25}}], "other_atoms_within_4_Å": {"columns": "the atom (and its neighbours), its distance from the defect in Å, its initial-state shift in r²SCAN, and the change in that from the perfect film, in eV", "rows": ["Ga 25 (3 O, was 4 O) 1.80 0.29 0.50", "O 140 (InGaZn2) 2.80 -0.21 0.19", "O 78 (InGaZn2) 2.92 0.37 0.11", "O 72 (GaZn3) 2.93 -0.14 0.15", "O 159 (GaZn2) 2.97 0.04 0.23", "O 75 (InGa2) 3.10 0.36 0.07", "O 103 (Ga2Zn) 3.11 0.34 0.12", "Zn 58 (4 O) 3.20 -0.26 0.22", "O 110 (InZn3) 3.24 0.38 0.06", "O 131 (In2Ga) 3.29 -0.22 0.03", "In 21 (5 O) 3.35 0.41 0.22", "O 117 (InGaZn) 3.40 -0.67 0.11", "Zn 57 (5 O) 3.46 0.10 0.15", "Zn 63 (4 O) 3.47 -0.04 0.08", "O 133 (In2GaZn) 3.48 -0.06 0.13", "Ga 30 (4 O) 3.79 0.04 0.07", "Zn 66 (4 O) 3.94 0.06 0.17"]}, "initial-state_shifts_in_r²SCAN_of_the_cell's_95_O": {"mean_change_from_the_perfect_film_of_the_11_within_4_Å_eV": 0.15, "greatest_eV": {"here": 0.89, "at_the_same_sites_in_the_perfect_film": 1.0}, "number_over_+0.8_eV": {"here": 5, "at_the_same_sites_in_the_perfect_film": 6}}, "mean_seconds_for_one_hole_on_16_vCPUs,_with_the_last_two_starting_from_r²SCAN's_orbitals": {"the start in PBEsol": 342, "r²SCAN": 466, "LAK": 537, "HSE06": 3023}, "run_times": ["r²SCAN ground state, with core levels and field gradients, in VASP, 2 runs (167 to 168 atoms): 584 to 626 s each on 16 vCPUs (AMD EPYC, Intel Xeon).", "single points with a core hole in r²SCAN, then LAK, then HSE06, in VASP, 3 runs (167 atoms): 3,618 to 4,927 s each on 16 vCPUs (AMD EPYC).", "LAK ground state, with core levels and field gradients, in VASP (167 atoms): 747 s on 16 vCPUs (Intel Xeon).", "HSE06 ground state, with core levels and field gradients, in VASP (167 atoms): 3,177 s on 16 vCPUs (AMD EPYC)."]}